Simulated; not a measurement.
{"formula": "MoCo3Ga2", "space_group": "P4/mmm", "property": "relaxed structure and formation energy", "method": {"name": "r²SCAN", "program": "dft", "known_error": "On magnetic metals in our tests, it missed measured formation enthalpies by 0.08 eV per atom and volumes by 2% on average. Its competing phases and elements may have used any of our builds. Put on one zero, their energies agreed within 0.13 meV per atom in nine of ten, but about one magnetic run in fifty ended in another state."}, "notes": ["A learned potential took the relaxation's first steps, and DFT finished it. No distortion of lower symmetry was looked for, except any that an order of spins or orbitals brings, so the crystal may be unstable against one.", "The hull is built from a list of measured and predicted phases of these elements, in the same method. Most of those were relaxed by a learned potential and then loosely by DFT, which in a few left the potential's cell as it was.", "In our tests the cohesive energies of 22 transition metals missed by 0.4 eV per atom on average, and a compound carries its elements' errors in proportion.", "The states at the Fermi level are averaged over about 0.1 eV.", "A label such as Co1 counts that element's sites, in the structure's order.", "The formation energy is relative to bcc Mo, ferromagnetic fcc Co (lower in r²SCAN than its usual form) and α-Ga.", "Our list of phases has no other structure of this formula, so none was compared.", "r²SCAN puts the magnetic metals Cr, Fe and Co too low in energy beside many of their compounds, so one that has been made can seem unstable, most of all where that element is among its competing phases. In our tests, the formation energies of CoSb, Co₂P, Zr₂Co, HfCo₂, FeGe, FeSi and Cr₃Si lay about 0.1 to 0.2 eV per atom above measured ones, but those of Pt's alloys with Cr or Fe (CrPt₃, FePt, FePt₃ and Fe₃Pt) lay about as far below.", "r²SCAN can give a metal moments that are too large, or that the real one lacks, and can choose the wrong order."], "values": {"formation_energy_eV_per_atom": -0.097, "energy_above_hull_meV_per_atom": 49, "cohesive_energy_eV_per_atom": 4.35, "band_gap_eV": 0.0, "states_at_fermi_level_per_eV_per_atom": 0.41, "unenhanced_sommerfeld_coefficient_mJ_per_K2_per_mol_of_atoms": 0.98, "density_g_per_cm3": 9.32, "volume_Å3_per_atom": 12.23, "magnetic_order": "antiferromagnetic", "kind_of_order_is_decided_in_this_method": true, "net_moment_μB_per_formula_unit": 0.0, "dimensions_of_bonding": 3, "is_polar": false, "nearest_neighbours_Å": {"Co–Ga": 2.47, "Mo–Co": 2.61}, "neighbours": {"Mo": "8 Co at 2.61 Å and 4 Mo at 2.78 Å [cuboctahedron]", "Co1": "8 Ga at 2.47 Å and 4 Co at 2.78 Å", "Co2": "4 Ga at 2.49 Å, 4 Mo at 2.61 Å and 4 Co at 2.78 Å", "Ga": "8 Co (4 at 2.47 and 4 at 2.49 Å) and 4 Ga at 2.78 Å"}, "shortest_distances_of_other_pairs_Å": {"Mo–Ga": 3.25}, "lowest_mixture_of_other_formulas": [{"formula": "CoGa", "space_group": "Pm-3m", "share_of_atoms": 0.556, "formation_energy_eV_per_atom": -0.189, "structure_is_from": "the Materials Project"}, {"formula": "Mo3Ga", "space_group": "Pm-3n", "share_of_atoms": 0.222, "formation_energy_eV_per_atom": -0.187, "structure_is_from": "the Materials Project"}, {"formula": "Co", "share_of_atoms": 0.222}], "energy_above_that_mixture_meV_per_atom": 49}, "structure": {"cell": {"a": 2.783, "c": 9.476}, "sites": [["Mo", "1a", 0, 0, 0], ["Co", "1d", 0.5, 0.5, 0.5], ["Co", "2h", 0.5, 0.5, 0.1813], ["Ga", "2g", 0, 0, 0.3425]], "relaxed_in": "r²SCAN", "before_relaxation": {"source": "a calculated one from the Alexandria database", "space_group": "P4/mmm", "cell": {"a": 2.76, "c": 9.673}, "sites": [["Mo", "1a", 0, 0, 0], ["Co", "1d", 0.5, 0.5, 0.5], ["Co", "2h", 0.5, 0.5, 0.1808], ["Ga", "2g", 0, 0, 0.3407]]}}, "run_times": {"relaxation_and_ground_state": ["The learned potential PET-OMat, first guess at the structure, which DFT may not use (6 atoms): 13 s on 4 vCPUs (AMD EPYC).", "r²SCAN single point, 17 runs: from 7 s (6 atoms, 588 k-points, light settings) to 31 s (12 atoms, 300 k-points, spin-polarised, light settings) on 4 vCPUs (AMD EPYC), summing to 5.2 min.", "r²SCAN single point, 4 runs (12 atoms, spin-polarised): from 12 s to 17 s (both of those: 400 k-points, light settings) on 16 vCPUs (AMD EPYC), summing to 58 s.", "r²SCAN relaxation, 5 runs (spin-polarised): from 12 s (6 atoms, 512 k-points, 8 steps) to 34 s (12 atoms, 270 k-points, 9 steps) on 16 vCPUs, summing to 1.8 min.", "r²SCAN single point with band energies (12 atoms, 784 k-points, bands at 157 k-points, spin-polarised): 31 s on 16 vCPUs (AMD EPYC).", "Together these used 75 vCPU-minutes."]}}